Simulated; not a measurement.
{"material": "amorphous Zr₀.₉Al₀.₁O₁.₉₅ on 3C-SiC", "family": "amorphous insulators on silicon, germanium and other cubic channels", "design": {"channel": "3C-SiC", "host": "Zr", "guest": "Al", "share": 0.1, "nitrogen": 0}, "what": "one periodic stack of amorphous Zr₀.₉Al₀.₁O₁.₉₅ and 3C-SiC(001), with two interfaces", "formula": "Al2Zr22C60O67Si70", "method": "A stack is periodic, with two abrupt interfaces on 3C-SiC(001), and has no native oxide, interlayer, hydrogen or fixed charge. Both of the channel's faces end in Si. The insulator has just enough extra anions to take the electrons of the faces' cut bonds. The insulator was melted and quenched between the faces by the learned potential PET-MAD, with every mass set to 25 u, under restraints that keep the channel whole, its back bonds free of anions, the anions apart and the film unpolarised. Then r²SCAN relaxed it for up to about eight steps at one k-point, with the channel's inner planes held, and lined up the two sides by the potentials at their atoms. The insulator's edges are medians over 6 cells of the glass alone, which PET-MAD quenched and r²SCAN relaxed. They are from PBE0 with 1/ε∞ of exact exchange, in one snapshot of PET-MAD's zero-point and 300 K vibrations. The channel's edges are HSE06's at r²SCAN's lattice, with the valence edge raised as spin–orbit coupling raises r²SCAN's. The code is our DFT code, but for the channel's lattice and spin–orbit shift and the glass's ε∞, which are VASP's.", "check_against_measurements": {"summary": "This method failed its check, against internal photoemission from one group on 12 channels and photoemission from seven groups on silicon. Between channels, a change in the insulator's conduction edge over the channel's valence edge was 0.68 eV off (root mean square), where 0.5 was allowed and predicting no change gives 0.70. A change of insulator was 0.69 eV off for electrons, against 0.64, and 0.87 for holes, against 0.92. Without silica, both were about twice as far off as predicting no change. Against internal photoemission, the conduction edges of insulators other than silica lay 0.5 eV too low on silicon, on average, and 0.5 eV too high on germanium. Barriers for holes were 0.7 eV too high on average, and Al₂O₃'s and HfO₂'s on silicon 0.9 to 2.3 eV too high. Nine of the alloy channels weren't compared, SiGe among them. The channel's gap, which the barrier for electrons subtracts, is unchecked, as are the density, the permittivity and the bonds.", "properties": {}}, "caveats": ["The potential feels no long-range field, and it sets where the ions near the interface end up, and so the interface's dipole. Melting eight pairs again in r²SCAN moved their mean barriers by up to 0.7 eV, and the standard errors leave that out.", "A stack has a gap if r²SCAN gives it over 0.3 eV at its one k-point. The others are averaged in, and the mean is unsound if they are the majority.", "By our own rule, a cell is partly crystallised if its cations' strongest Bragg peak is over half a perfect crystal's. Glassy ones have 0.15 to 0.4 of it, and some lie between.", "The hybrid's gaps of these glasses can miss those of real films by about 2 eV either way. Silica's is 9.9 eV against a measured 8.9 (Afanas'ev and Stesmans, 2000)."], "this_stack": {"electron_barrier_ev": 2.169, "hole_barrier_ev": 1.255, "r2scan_gap_at_one_k_point_ev": 2.587}, "mean_of_all_stacks": {"electron_barrier_ev": 2.302, "hole_barrier_ev": 1.122, "percent_with_a_gap": 100.0}, "partly_crystallised": false, "strongest_bragg_peak_of_the_cations": 0.476, "mean_atom_of_the_channel_faces": {"bonds_to_insulator_anions": 2.1, "bonds_to_insulator_cations": 0.0, "bonds_along_the_face": 0.0, "share_with_under_four_bonds": 0.0}, "largest_force_left_ev_angstrom": 0.102, "quench_ps": 13.8, "structure_from_learned_potential": {"lattice_angstrom": [[8.708, 4.354, 0.0], [-4.354, 8.708, 0.0], [0.0, 0.0, 28.639]], "sites_fractional": [["Si", 0.9851, 0.9832, 0.4609], ["Si", 0.2782, 0.0894, 0.4561], ["Si", 0.2031, 0.4052, 0.4559], ["Si", 0.495, 0.4998, 0.4553], ["Si", 0.4016, 0.8049, 0.4545], ["Si", 0.6904, 0.9031, 0.4548], ["Si", 0.6299, 0.2179, 0.4615], ["Si", 0.918, 0.3023, 0.4537], ["Si", 0.8022, 0.5985, 0.4539], ["Si", 0.0901, 0.7217, 0.4647], ["C", 0.2546, 0.2498, 0.4204], ["C", 0.345, 0.9508, 0.4167], ["C", 0.4504, 0.6512, 0.4188], ["C", 0.5567, 0.3527, 0.42], ["C", 0.645, 0.0584, 0.4203], ["C", 0.7474, 0.7502, 0.4187], ["C", 0.853, 0.4508, 0.4172], ["C", 0.9515, 0.1453, 0.4187], ["C", 0.0447, 0.8494, 0.4178], ["C", 0.1499, 0.559, 0.4219], ["Si", 0.0999, 0.1975, 0.3806], ["Si", 0.1951, 0.8983, 0.3796], ["Si", 0.2973, 0.6019, 0.3812], ["Si", 0.4039, 0.2988, 0.3812], ["Si", 0.4979, 0.0045, 0.3807], ["Si", 0.5994, 0.6998, 0.3797], ["Si", 0.7027, 0.4006, 0.3796], ["Si", 0.8003, 0.101, 0.3809], ["Si", 0.8991, 0.7995, 0.3798], ["Si", 0.0041, 0.5045, 0.3808], ["C", 0.15, 0.05, 0.3421], ["C", 0.45, 0.15, 0.3421], ["C", 0.35, 0.45, 0.3421], ["C", 0.65, 0.55, 0.3421], ["C", 0.55, 0.85, 0.3421], ["C", 0.85, 0.95, 0.3421], ["C", 0.75, 0.25, 0.3421], ["C", 0.05, 0.35, 0.3421], ["C", 0.95, 0.65, 0.3421], ["C", 0.25, 0.75, 0.3421], ["Si", 0.0, 0.0, 0.3041], ["Si", 0.3, 0.1, 0.3041], ["Si", 0.2, 0.4, 0.3041], ["Si", 0.5, 0.5, 0.3041], ["Si", 0.4, 0.8, 0.3041], ["Si", 0.7, 0.9, 0.3041], ["Si", 0.6, 0.2, 0.3041], ["Si", 0.9, 0.3, 0.3041], ["Si", 0.8, 0.6, 0.3041], ["Si", 0.1, 0.7, 0.3041], ["C", 0.25, 0.25, 0.2661], ["C", 0.35, 0.95, 0.2661], ["C", 0.45, 0.65, 0.2661], ["C", 0.55, 0.35, 0.2661], ["C", 0.65, 0.05, 0.2661], ["C", 0.75, 0.75, 0.2661], ["C", 0.85, 0.45, 0.2661], ["C", 0.95, 0.15, 0.2661], ["C", 0.05, 0.85, 0.2661], ["C", 0.15, 0.55, 0.2661], ["Si", 0.1, 0.2, 0.2281], ["Si", 0.2, 0.9, 0.2281], ["Si", 0.3, 0.6, 0.2281], ["Si", 0.4, 0.3, 0.2281], ["Si", 0.5, 1.0, 0.2281], ["Si", 0.6, 0.7, 0.2281], ["Si", 0.7, 0.4, 0.2281], ["Si", 0.8, 0.1, 0.2281], ["Si", 0.9, 0.8, 0.2281], ["Si", 1.0, 0.5, 0.2281], ["C", 0.15, 0.05, 0.19], ["C", 0.45, 0.15, 0.19], ["C", 0.35, 0.45, 0.19], ["C", 0.65, 0.55, 0.19], ["C", 0.55, 0.85, 0.19], ["C", 0.85, 0.95, 0.19], ["C", 0.75, 0.25, 0.19], ["C", 0.05, 0.35, 0.19], ["C", 0.95, 0.65, 0.19], ["C", 0.25, 0.75, 0.19], ["Si", 0.0, 0.0, 0.152], ["Si", 0.3, 0.1, 0.152], ["Si", 0.2, 0.4, 0.152], ["Si", 0.5, 0.5, 0.152], ["Si", 0.4, 0.8, 0.152], ["Si", 0.7, 0.9, 0.152], ["Si", 0.6, 0.2, 0.152], ["Si", 0.9, 0.3, 0.152], ["Si", 0.8, 0.6, 0.152], ["Si", 0.1, 0.7, 0.152], ["C", 0.25, 0.25, 0.114], ["C", 0.35, 0.95, 0.114], ["C", 0.45, 0.65, 0.114], ["C", 0.55, 0.35, 0.114], ["C", 0.65, 0.05, 0.114], ["C", 0.75, 0.75, 0.114], ["C", 0.85, 0.45, 0.114], ["C", 0.95, 0.15, 0.114], ["C", 0.05, 0.85, 0.114], ["C", 0.15, 0.55, 0.114], ["Si", 0.0966, 0.2011, 0.074], ["Si", 0.203, 0.9022, 0.0744], ["Si", 0.3022, 0.5979, 0.0785], ["Si", 0.3992, 0.2975, 0.0766], ["Si", 0.4954, 0.9992, 0.0743], ["Si", 0.5986, 0.7007, 0.0768], ["Si", 0.6998, 0.401, 0.0773], ["Si", 0.802, 0.104, 0.075], ["Si", 0.8999, 0.8046, 0.0768], ["Si", 0.9967, 0.501, 0.0777], ["C", 0.151, 0.0542, 0.0314], ["C", 0.4443, 0.1504, 0.035], ["C", 0.3499, 0.449, 0.0409], ["C", 0.6494, 0.5506, 0.0402], ["C", 0.5463, 0.8472, 0.0366], ["C", 0.853, 0.9548, 0.0352], ["C", 0.7486, 0.2552, 0.0382], ["C", 0.0405, 0.3548, 0.0376], ["C", 0.9473, 0.6528, 0.0414], ["C", 0.2554, 0.7441, 0.0406], ["Si", 0.0057, 0.9811, 0.9944], ["Si", 0.2924, 0.1369, 0.9921], ["Si", 0.1933, 0.4166, 0.0056], ["Si", 0.5039, 0.4862, 0.0038], ["Si", 0.4047, 0.7676, 0.9994], ["Si", 0.6966, 0.9037, 0.0013], ["Si", 0.6015, 0.1983, 0.0013], ["Si", 0.8832, 0.329, 0.9975], ["Si", 0.7948, 0.6152, 0.0039], ["Si", 0.1033, 0.6887, 0.0077], ["Zr", 0.5853, 0.8346, 0.6162], ["O", 0.0615, 0.824, 0.9781], ["O", 0.1772, 0.0834, 0.7664], ["Zr", 0.595, 0.2066, 0.7974], ["O", 0.3581, 0.0513, 0.5043], ["O", 0.2363, 0.0065, 0.8591], ["O", 0.649, 0.0506, 0.9745], ["O", 0.1483, 0.5549, 0.9768], ["O", 0.7485, 0.7578, 0.9753], ["O", 0.2618, 0.7667, 0.4849], ["O", 0.4696, 0.276, 0.6211], ["O", 0.9906, 0.2839, 0.7521], ["O", 0.014, 0.3004, 0.6186], ["Zr", 0.9342, 0.8041, 0.5763], ["O", 0.1871, 0.2016, 0.6767], ["O", 0.9486, 0.6207, 0.6229], ["Zr", 0.6518, 0.5434, 0.7285], ["Zr", 0.277, 0.2486, 0.7397], ["O", 0.6318, 0.6629, 0.6599], ["O", 0.9375, 0.6345, 0.4857], ["Zr", 0.1754, 0.6606, 0.6325], ["O", 0.6554, 0.391, 0.7745], ["Zr", 0.1901, 0.9038, 0.9156], ["O", 0.153, 0.7499, 0.5709], ["O", 0.5808, 0.9533, 0.6794], ["O", 0.5114, 0.9825, 0.8029], ["Zr", 0.4592, 0.1326, 0.5655], ["Zr", 0.8455, 0.4177, 0.6355], ["O", 0.0696, 0.2578, 0.8689], ["O", 0.6555, 0.3897, 0.6709], ["Zr", 0.3332, 0.658, 0.7329], ["O", 0.3126, 0.0938, 0.9374], ["O", 0.0352, 0.8503, 0.5061], ["Zr", 0.4826, 0.499, 0.6361], ["Zr", 0.2068, 0.9503, 0.5484], ["O", 0.4707, 0.1939, 0.7256], ["O", 0.0119, 0.0044, 0.5788], ["Zr", 0.594, 0.8848, 0.7455], ["O", 0.3731, 0.8683, 0.7331], ["Zr", 0.9045, 0.759, 0.6852], ["O", 0.5289, 0.6821, 0.7627], ["O", 0.5509, 0.3443, 0.9749], ["O", 0.0592, 0.3523, 0.4826], ["Zr", 0.9372, 0.0906, 0.7675], ["Zr", 0.8997, 0.1582, 0.8849], ["Zr", 0.0204, 0.4843, 0.7518], ["O", 0.5004, 0.6293, 0.5793], ["O", 0.9546, 0.9734, 0.7108], ["Zr", 0.9884, 0.0744, 0.6467], ["O", 0.8141, 0.8762, 0.6331], ["O", 0.8155, 0.1856, 0.6583], ["O", 0.2283, 0.4534, 0.763], ["O", 0.1267, 0.0624, 0.483], ["O", 0.0134, 0.0226, 0.9381], ["O", 0.3778, 0.2237, 0.8153], ["O", 0.5451, 0.223, 0.5095], ["O", 0.0671, 0.8495, 0.6466], ["O", 0.8841, 0.2327, 0.9532], ["O", 0.4587, 0.6228, 0.975], ["O", 0.7228, 0.2083, 0.853], ["O", 0.8426, 0.4808, 0.9746], ["O", 0.728, 0.4585, 0.5817], ["Al", 0.6549, 0.5939, 0.5506], ["O", 0.7316, 0.7554, 0.5598], ["O", 0.1443, 0.7233, 0.8913], ["O", 0.3517, 0.4519, 0.4834], ["O", 0.0022, 0.5512, 0.8148], ["O", 0.5477, 0.8491, 0.4819], ["O", 0.3988, 0.923, 0.5821], ["O", 0.6179, 0.0566, 0.6017], ["O", 0.8246, 0.9601, 0.4836], ["Zr", 0.1841, 0.5855, 0.8444], ["O", 0.3494, 0.8508, 0.9559], ["O", 0.2368, 0.2902, 0.9728], ["O", 0.2598, 0.4598, 0.624], ["Zr", 0.3091, 0.946, 0.795], ["Al", 0.1978, 0.288, 0.6206], ["Zr", 0.2672, 0.2357, 0.8767], ["O", 0.7815, 0.2626, 0.4834], ["O", 0.9368, 0.0253, 0.8324], ["O", 0.7686, 0.7634, 0.7392], ["O", 0.2464, 0.1559, 0.5806], ["Zr", 0.6065, 0.1673, 0.6657], ["O", 0.6477, 0.553, 0.487], ["O", 0.3586, 0.6947, 0.6595], ["O", 0.8637, 0.5286, 0.7036], ["O", 0.4442, 0.492, 0.7078], ["O", 0.2638, 0.7325, 0.8013], ["O", 0.7229, 0.0827, 0.7568], ["O", 0.1092, 0.6468, 0.7079], ["O", 0.2895, 0.4374, 0.876]]}, "structure_after_r2scan": {"lattice_angstrom": [[8.708, 4.354, 0.0], [-4.354, 8.708, 0.0], [0.0, 0.0, 28.639]], "sites_fractional": [["Si", 0.9875, 0.9819, 0.4598], ["Si", 0.2803, 0.0845, 0.4562], ["Si", 0.204, 0.4029, 0.4552], ["Si", 0.496, 0.4979, 0.4547], ["Si", 0.4051, 0.8041, 0.4535], ["Si", 0.6943, 0.9009, 0.4537], ["Si", 0.6302, 0.2137, 0.4609], ["Si", 0.918, 0.3014, 0.453], ["Si", 0.8029, 0.5963, 0.4526], ["Si", 0.0908, 0.7176, 0.4638], ["C", 0.2555, 0.2465, 0.4207], ["C", 0.3466, 0.9492, 0.4159], ["C", 0.4523, 0.6495, 0.4184], ["C", 0.5566, 0.3503, 0.4199], ["C", 0.647, 0.0564, 0.4197], ["C", 0.749, 0.7484, 0.4178], ["C", 0.8533, 0.4491, 0.4164], ["C", 0.9531, 0.1443, 0.4185], ["C", 0.0463, 0.8477, 0.4174], ["C", 0.151, 0.5571, 0.4214], ["Si", 0.1009, 0.1967, 0.3807], ["Si", 0.1961, 0.898, 0.3795], ["Si", 0.2984, 0.6013, 0.3812], ["Si", 0.4038, 0.2978, 0.3814], ["Si", 0.4988, 0.0039, 0.3804], ["Si", 0.6001, 0.6993, 0.3796], ["Si", 0.7024, 0.3997, 0.3796], ["Si", 0.8012, 0.1009, 0.3809], ["Si", 0.9001, 0.7991, 0.3797], ["Si", 0.0042, 0.5038, 0.3807], ["C", 0.15, 0.05, 0.3421], ["C", 0.45, 0.15, 0.3421], ["C", 0.35, 0.45, 0.3421], ["C", 0.65, 0.55, 0.3421], ["C", 0.55, 0.85, 0.3421], ["C", 0.85, 0.95, 0.3421], ["C", 0.75, 0.25, 0.3421], ["C", 0.05, 0.35, 0.3421], ["C", 0.95, 0.65, 0.3421], ["C", 0.25, 0.75, 0.3421], ["Si", 0.0, 0.0, 0.3041], ["Si", 0.3, 0.1, 0.3041], ["Si", 0.2, 0.4, 0.3041], ["Si", 0.5, 0.5, 0.3041], ["Si", 0.4, 0.8, 0.3041], ["Si", 0.7, 0.9, 0.3041], ["Si", 0.6, 0.2, 0.3041], ["Si", 0.9, 0.3, 0.3041], ["Si", 0.8, 0.6, 0.3041], ["Si", 0.1, 0.7, 0.3041], ["C", 0.25, 0.25, 0.2661], ["C", 0.35, 0.95, 0.2661], ["C", 0.45, 0.65, 0.2661], ["C", 0.55, 0.35, 0.2661], ["C", 0.65, 0.05, 0.2661], ["C", 0.75, 0.75, 0.2661], ["C", 0.85, 0.45, 0.2661], ["C", 0.95, 0.15, 0.2661], ["C", 0.05, 0.85, 0.2661], ["C", 0.15, 0.55, 0.2661], ["Si", 0.1, 0.2, 0.2281], ["Si", 0.2, 0.9, 0.2281], ["Si", 0.3, 0.6, 0.2281], ["Si", 0.4, 0.3, 0.2281], ["Si", 0.5, 1.0, 0.2281], ["Si", 0.6, 0.7, 0.2281], ["Si", 0.7, 0.4, 0.2281], ["Si", 0.8, 0.1, 0.2281], ["Si", 0.9, 0.8, 0.2281], ["Si", 1.0, 0.5, 0.2281], ["C", 0.15, 0.05, 0.19], ["C", 0.45, 0.15, 0.19], ["C", 0.35, 0.45, 0.19], ["C", 0.65, 0.55, 0.19], ["C", 0.55, 0.85, 0.19], ["C", 0.85, 0.95, 0.19], ["C", 0.75, 0.25, 0.19], ["C", 0.05, 0.35, 0.19], ["C", 0.95, 0.65, 0.19], ["C", 0.25, 0.75, 0.19], ["Si", 0.0, 0.0, 0.152], ["Si", 0.3, 0.1, 0.152], ["Si", 0.2, 0.4, 0.152], ["Si", 0.5, 0.5, 0.152], ["Si", 0.4, 0.8, 0.152], ["Si", 0.7, 0.9, 0.152], ["Si", 0.6, 0.2, 0.152], ["Si", 0.9, 0.3, 0.152], ["Si", 0.8, 0.6, 0.152], ["Si", 0.1, 0.7, 0.152], ["C", 0.25, 0.25, 0.114], ["C", 0.35, 0.95, 0.114], ["C", 0.45, 0.65, 0.114], ["C", 0.55, 0.35, 0.114], ["C", 0.65, 0.05, 0.114], ["C", 0.75, 0.75, 0.114], ["C", 0.85, 0.45, 0.114], ["C", 0.95, 0.15, 0.114], ["C", 0.05, 0.85, 0.114], ["C", 0.15, 0.55, 0.114], ["Si", 0.0969, 0.2006, 0.0738], ["Si", 0.2033, 0.9007, 0.0743], ["Si", 0.3026, 0.5975, 0.0782], ["Si", 0.3993, 0.2973, 0.0763], ["Si", 0.4957, 0.9987, 0.0741], ["Si", 0.5986, 0.6999, 0.0764], ["Si", 0.7006, 0.4003, 0.0767], ["Si", 0.8024, 0.1032, 0.0746], ["Si", 0.9004, 0.8033, 0.0765], ["Si", 0.9967, 0.5001, 0.0774], ["C", 0.1514, 0.0521, 0.0313], ["C", 0.4449, 0.1495, 0.0348], ["C", 0.3505, 0.4485, 0.0406], ["C", 0.6497, 0.5498, 0.0398], ["C", 0.5461, 0.8465, 0.0362], ["C", 0.8534, 0.9531, 0.0349], ["C", 0.7501, 0.2542, 0.0372], ["C", 0.0412, 0.3541, 0.0374], ["C", 0.9474, 0.6516, 0.0409], ["C", 0.2555, 0.7429, 0.0401], ["Si", 0.0072, 0.9775, 0.9947], ["Si", 0.2929, 0.1345, 0.9922], ["Si", 0.1944, 0.4141, 0.0053], ["Si", 0.5043, 0.4853, 0.0034], ["Si", 0.4049, 0.7659, 0.9989], ["Si", 0.6967, 0.9023, 0.0009], ["Si", 0.6017, 0.1976, 0.001], ["Si", 0.8855, 0.3285, 0.9964], ["Si", 0.795, 0.6141, 0.0034], ["Si", 0.1039, 0.6859, 0.0072], ["Zr", 0.6029, 0.7994, 0.6159], ["O", 0.0627, 0.8207, 0.9771], ["O", 0.2015, 0.0447, 0.7665], ["Zr", 0.6174, 0.1719, 0.7956], ["O", 0.3622, 0.0379, 0.5033], ["O", 0.2657, 0.9864, 0.8583], ["O", 0.6496, 0.0496, 0.9742], ["O", 0.1488, 0.552, 0.9762], ["O", 0.7486, 0.7569, 0.9748], ["O", 0.2656, 0.7646, 0.4839], ["O", 0.4904, 0.24, 0.62], ["O", 0.0037, 0.2432, 0.7526], ["O", 0.0351, 0.268, 0.6188], ["Zr", 0.9504, 0.7749, 0.5774], ["O", 0.2059, 0.1617, 0.6763], ["O", 0.971, 0.5873, 0.622], ["Zr", 0.6746, 0.5082, 0.7261], ["Zr", 0.305, 0.2081, 0.7393], ["O", 0.648, 0.6254, 0.6587], ["O", 0.9388, 0.6291, 0.4839], ["Zr", 0.1947, 0.6281, 0.6302], ["O", 0.682, 0.351, 0.7702], ["Zr", 0.1927, 0.8983, 0.9147], ["O", 0.1657, 0.7198, 0.569], ["O", 0.5997, 0.9168, 0.6787], ["O", 0.5274, 0.9464, 0.8018], ["Zr", 0.4747, 0.0999, 0.5644], ["Zr", 0.8685, 0.387, 0.6327], ["O", 0.0917, 0.2386, 0.8663], ["O", 0.6786, 0.3559, 0.6666], ["Zr", 0.3531, 0.6181, 0.7314], ["O", 0.3143, 0.0891, 0.9374], ["O", 0.04, 0.838, 0.5068], ["Zr", 0.5, 0.4626, 0.6354], ["Zr", 0.2176, 0.9252, 0.5467], ["O", 0.4976, 0.155, 0.7234], ["O", 0.0287, 0.9748, 0.5816], ["Zr", 0.6131, 0.8477, 0.7448], ["O", 0.3922, 0.8295, 0.7329], ["Zr", 0.931, 0.7236, 0.6864], ["O", 0.5489, 0.6439, 0.7609], ["O", 0.551, 0.3432, 0.9744], ["O", 0.0596, 0.3514, 0.4816], ["Zr", 0.9603, 0.0511, 0.7701], ["Zr", 0.9173, 0.1475, 0.8852], ["Zr", 0.0416, 0.4426, 0.7503], ["O", 0.5195, 0.5912, 0.5786], ["O", 0.9811, 0.9328, 0.7129], ["Zr", 0.0152, 0.0405, 0.6497], ["O", 0.8324, 0.8359, 0.635], ["O", 0.838, 0.1454, 0.6582], ["O", 0.2475, 0.4084, 0.7564], ["O", 0.1292, 0.0545, 0.4832], ["O", 0.0151, 0.0182, 0.9381], ["O", 0.4035, 0.2024, 0.8126], ["O", 0.5483, 0.2085, 0.5094], ["O", 0.0895, 0.8157, 0.6462], ["O", 0.8944, 0.2368, 0.9507], ["O", 0.4594, 0.6212, 0.9744], ["O", 0.74, 0.181, 0.8517], ["O", 0.8421, 0.4802, 0.9739], ["O", 0.7622, 0.4305, 0.5766], ["Al", 0.6745, 0.5642, 0.5498], ["O", 0.7463, 0.7278, 0.56], ["O", 0.1519, 0.716, 0.8899], ["O", 0.3525, 0.45, 0.4823], ["O", 0.0234, 0.5191, 0.8122], ["O", 0.552, 0.8474, 0.4804], ["O", 0.4132, 0.8909, 0.5785], ["O", 0.6355, 0.0189, 0.6], ["O", 0.8294, 0.9556, 0.4824], ["Zr", 0.1918, 0.5656, 0.8478], ["O", 0.3506, 0.8459, 0.9544], ["O", 0.2383, 0.287, 0.973], ["O", 0.2796, 0.4253, 0.6229], ["Zr", 0.3276, 0.9026, 0.7956], ["Al", 0.2172, 0.2545, 0.6213], ["Zr", 0.2891, 0.2162, 0.874], ["O", 0.7813, 0.2612, 0.4821], ["O", 0.9629, 0.0007, 0.8369], ["O", 0.7875, 0.7243, 0.7379], ["O", 0.2647, 0.125, 0.5811], ["Zr", 0.6305, 0.1304, 0.6634], ["O", 0.6514, 0.5469, 0.4858], ["O", 0.3776, 0.6585, 0.6586], ["O", 0.8871, 0.4917, 0.702], ["O", 0.4668, 0.4538, 0.7064], ["O", 0.2799, 0.6911, 0.8003], ["O", 0.7473, 0.038, 0.7589], ["O", 0.1306, 0.6102, 0.7064], ["O", 0.3082, 0.4184, 0.8742]]}, "definitions": "The barrier for holes is the channel's valence edge less the insulator's, and that for electrons is the insulator's conduction edge less the channel's. By our own rule, the glass's valence edge passes over one filled level for every 20 anions, which in oxides usually puts it 0.2 to 0.7 eV under the highest, and with nitrogen can put it further. Its conduction edge passes over up to as many empty levels that are spread over fewer than ten atoms.", "run_times": ["r²SCAN and HSE06 on the channel's crystal in our DFT code (8 atoms): 9 s on 16 vCPUs (AMD EPYC).", "melt, quench and vibrations of the glass with PET-MAD, 6 runs (103 atoms): 2,084 to 2,220 s each on 4 vCPUs (AMD EPYC).", "r²SCAN relaxation of the glass in our DFT code, 6 runs (103 atoms): 127 to 911 s each on 16 vCPUs (AMD EPYC, Intel Xeon).", "levels of the glass in our DFT code, once with HSE06 and twice with dielectric-dependent PBE0, 6 runs (103 atoms): 203 to 425 s each on 16 vCPUs (AMD EPYC, Intel Xeon).", "melt and quench of the insulator on the channel with PET-MAD, 10 runs (221 atoms): 503 to 1,249 s each on 16 vCPUs (AMD EPYC, Intel Xeon).", "r²SCAN relaxation of the stack in our DFT code, 10 runs (221 atoms): 75 to 328 s each on 16 vCPUs (AMD EPYC, Intel Xeon)."]}